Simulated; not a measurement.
{"formula": "SrBi2O6", "space_group": "P6_3/mcm", "property": "lattice thermal conductivity", "of": {"temperature_K": 600}, "method": {"name": "the phonons' Boltzmann equation with three-phonon, four-phonon and isotope scattering, and wave-like tunnelling between branches, on forces from r²SCAN", "program": "The DFT code, phono3py 4.13 and FourPhonon 1.3, with our own scripts for the force constants", "known_error": "In our test of r²SCAN near 300 K on 44 crystals that are bonded in three dimensions, it lay typically 13% above single crystals' measured values and 50% above polycrystals', and one in ten was off by a factor of 2."}, "notes": ["The crystal is taken as perfectly ordered, and any mixing of its elements on one kind of site, as in a solid solution, would usually lower the conductivity, and greatly if their masses differ widely.", "The conductivity is a mean over directions, for the perfect lattice as it is at 0 K, whether or not that survives to this temperature.", "The force constants were fitted to the forces in 52 randomly displaced supercells, with Born charges found by perturbation theory with r²SCAN.", "The strongest bonds set the cubic forces' share, which says little of a loosely held atom.", "The carriers' medians are weighted by the heat that each mode carries, and that of the free path needn't be the product of the other two. These medians follow whichever modes still carry the heat, so more scattering can raise them.", "Branches are counted from the lowest at each wavevector.", "The phonons' mesh has 405 wavevectors, and a listed mode's share of the heat is that of all its equivalent wavevectors together. The modes nearest Γ also stand for the longer waves that the mesh misses, so their shares, and those of the lowest frequencies, depend on the mesh.", "Tunnelling between branches is in the conductivity, and is left out of the shares of the heat and of the medians.", "The grains' walls are taken to scatter every phonon. The values by axis within one grain have the bulk crystal's tunnelling.", "Wavevectors q are in the reciprocal axes of the conventional cell.", "The vibrations are calculated without spin–orbit coupling, which can shift them with such heavy atoms.", "The remaining notes are on the crystal's structure and ground state.", "The gap in r²SCAN is typically 20 to 30% too narrow, by our tests."], "caution": "Some of these results are doubtful; see the notes after them.", "structure": {"cell": {"a": 5.547, "c": 10.947}, "sites": [["Sr", "2a", 0, 0, 0.25], ["Bi", "4d", "1/3", "2/3", 0], ["O", "12k", 0.3694, 0, 0.1068]], "relaxed_in": "r²SCAN", "starting_structure": "a guess, made by putting other elements into another crystal's structure, and relaxing or resizing it with learned potentials"}, "values": {"conductivity_W_per_m_K": 2.8, "conductivity_by_axis_W_per_m_K": {"a": 3.4, "b": 3.4, "c": 1.7}, "isotopically_pure_conductivity_W_per_m_K": 2.8, "conductivity_in_100_nm_grains_W_per_m_K": 2.1, "conductivity_by_axis_within_one_100_nm_grain_W_per_m_K": {"a": 2.5, "b": 2.5, "c": 1.4}, "frequency_below_which_heat_is_carried_in_100_nm_grains_cm-1": {"50%": 60, "90%": 235}, "percent_of_heat_by_the_lowest_three_branches_in_100_nm_grains": 40, "lattice_thermal_diffusivity_mm2_per_s": 1.2, "isochoric_heat_capacity_MJ_per_m3_K": 2.4, "heat_carriers": {"median_free_path_nm": 21, "median_speed_km_per_s": 2.2, "median_lifetime_ps": 7.8, "percent_of_heat_capacity_that_carries_half_the_heat": 0.88}, "frequency_below_which_heat_is_carried_cm-1": {"50%": 47, "90%": 187}, "percent_of_heat_by_frequency_cm-1": {"0 to 50": 52, "50 to 100": 31, "100 to 150": 5, "150 to 200": 3, "200 to 250": 3, "250 to 300": 2, "over 300": 4}, "percent_of_heat_by_branch": {"1": 10, "2": 25, "3": 16, "4": 11, "5": 11, "6": 5, "7 to 54": 23}, "modes_that_carry_the_most_heat": [{"branch": 3, "at": "q = (1/9, 0, 0)", "equivalent_wavevectors": 6, "frequency_cm-1": 38, "speed_km_per_s": 4.9, "lifetime_ps": 28, "percent_of_heat": 10.7}, {"branch": 2, "at": "q = (1/9, 0, 0)", "equivalent_wavevectors": 6, "frequency_cm-1": 18, "speed_km_per_s": 2.2, "lifetime_ps": 110, "percent_of_heat": 8.6}, {"branch": 4, "at": "q = (1/9, 0, 1/5)", "equivalent_wavevectors": 12, "frequency_cm-1": 41, "speed_km_per_s": 4.0, "lifetime_ps": 10, "percent_of_heat": 4.2}, {"branch": 5, "at": "q = (1/9, 1/9, 1/5)", "equivalent_wavevectors": 12, "frequency_cm-1": 65, "speed_km_per_s": 4.1, "lifetime_ps": 8.2, "percent_of_heat": 2.9}, {"branch": 2, "at": "q = (1/9, 0, 2/5)", "equivalent_wavevectors": 12, "frequency_cm-1": 34, "speed_km_per_s": 2.4, "lifetime_ps": 24, "percent_of_heat": 2.7}, {"branch": 2, "at": "q = (1/9, 0, 1/5)", "equivalent_wavevectors": 12, "frequency_cm-1": 23, "speed_km_per_s": 2.4, "lifetime_ps": 18, "percent_of_heat": 2.6}, {"branch": 5, "at": "q = (2/9, 0, 1/5)", "equivalent_wavevectors": 12, "frequency_cm-1": 74, "speed_km_per_s": 4.2, "lifetime_ps": 6.1, "percent_of_heat": 2.1}, {"branch": 4, "at": "q = (1/9, 1/9, 0)", "equivalent_wavevectors": 6, "frequency_cm-1": 65, "speed_km_per_s": 4.3, "lifetime_ps": 9.9, "percent_of_heat": 2.1}], "heat_capacity_weighted_anharmonic_linewidth_percent_of_frequency": 3.1, "cubic_forces_at_classical_thermal_displacements_percent_of_harmonic": 22, "four_phonon_percent_of_heat_carrying_phonons_scattering": 12, "tunnelling_percent_of_conductivity": 9}, "ground_state": {"method": "r²SCAN", "program": "dft", "energy_above_hull_meV_per_atom": 31, "magnetic_order": "none"}, "notes_on_the_results": {"notes": ["The conductivity would be 13% higher without four-phonon scattering, and 1% higher in the relaxation-time approximation.", "Our own correction for the longest sound waves, which phono3py's mesh samples poorly, gives 13% of the conductivity.", "Tunnelling isn't calculated again for the mean values without four-phonon scattering, with one isotope of each element and in grains, but is held at 0.25 W/(m K).", "By the fitted force constants, the lowest optical mode at Γ is 40 cm⁻¹, moving the atoms mostly perpendicular to c, with 81% of its kinetic energy on Bi and 19% on O; and the lowest mode of the waves that double the cell, at A, is 26 cm⁻¹, moving the atoms mostly perpendicular to c, with 74% of its kinetic energy on Bi and 17% on O. Under 40 cm⁻¹ the fit can be off by tens of cm⁻¹, and can hide a weak instability.", "A separate calculation of its harmonic spectrum, by frozen waves, found no imaginary mode at its own wavevectors.", "The remaining notes are on the crystal's structure and ground state.", "Another structure of this formula, a measured one (COD 1544910) in space group P-31m, lies 10 meV per atom below the crystal."]}, "run_times": {"this_property": ["Drawing of randomly displaced supercells: 1 s on 4 vCPUs (AMD EPYC).", "r²SCAN single point, 56 runs: from 10 s (54 atoms, 2×2×2 k-mesh) to 35 s (90 atoms, 12 k-points) on 16 vCPUs (AMD EPYC), summing to 20 min.", "r²SCAN DFPT permittivity and Born charges with their ground state (18 atoms, 75 k-points, further k-points of its own for the field's response): 27 s on 16 vCPUs (AMD EPYC).", "phono3py and FourPhonon, phonon Boltzmann transport with three-phonon scattering and randomly sampled four-phonon processes, after a fit of force constants to given forces (18 atoms, 405 three-phonon q-points): 2.9 min on 16 vCPUs (AMD EPYC).", "Together these used 6.2 vCPU-hours."]}}